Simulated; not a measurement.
{"formula": "Zr10GaSb6", "space_group": "P-31m", "property": "electric field gradients and quadrupole couplings", "method": {"name": "r²SCAN", "program": "dft", "known_error": "In our tests on 74 crystals, 83 quadrupole couplings of various elements lay typically 10% from the measured ones, and within 25% four times in five, though small ones can be far off."}, "notes": ["The gradients are for atoms at rest. Vzz is the tensor's principal value of largest size. A coupling is the size of eQVzz/h, for the isotope's tabulated quadrupole moment Q (Stone, IAEA, INDC(NDS)-0833, 2021). A site's number counts its element's sites in the structure's order.", "Spin–orbit coupling is left out, which can move the gradients at and beside Sb. In our tests it moved some heavy elements' by next to nothing, and Bi's in Bi₂Se₃ by over half."], "caution": "Some of these results are doubtful; see the notes after them.", "values": {"sites": {"Zr1": {"Vzz_1e21_V_per_m2": -2.96, "asymmetry": 0.0, "isotope": "91Zr", "quadrupole_coupling_size_MHz": 12.6, "highest_NQR_line_MHz": 3.78}, "Zr2": {"Vzz_1e21_V_per_m2": -1.94, "asymmetry": 0.0, "isotope": "91Zr", "quadrupole_coupling_size_MHz": 8.25, "highest_NQR_line_MHz": 2.47}, "Zr3": {"Vzz_1e21_V_per_m2": 3.4, "asymmetry": 0.66, "isotope": "91Zr", "quadrupole_coupling_size_MHz": 14.5, "highest_NQR_line_MHz": 4.05}, "Ga": {"Vzz_1e21_V_per_m2": -3.44, "asymmetry": 0.0, "isotope": "69Ga", "quadrupole_coupling_size_MHz": 14.2, "highest_NQR_line_MHz": 7.1}, "Sb": {"Vzz_1e21_V_per_m2": 7.84, "asymmetry": 0.78, "Vzz_axis": "towards a neighbouring Zr", "isotope": "121Sb", "quadrupole_coupling_size_MHz": 103, "highest_NQR_line_MHz": 28.2}}}, "structure": {"cell": {"a": 8.557, "c": 5.851}, "sites": [["Zr", "2c", "1/3", "2/3", 0], ["Zr", "2d", "1/3", "2/3", 0.5], ["Zr", "6k", 0.2596, 0, 0.2628], ["Ga", "1a", 0, 0, 0], ["Sb", "6k", 0.387, 0, 0.7527]], "relaxed_in": "r²SCAN", "starting_structure": "a guess, made by putting other elements into another crystal's structure, and relaxing or resizing it with learned potentials"}, "ground_state": {"method": "r²SCAN", "program": "dft", "energy_above_hull_meV_per_atom": 1, "magnetic_order": "none"}, "notes_on_the_results": {"notes": ["By Löwdin's projections, Sb's p orbital along the axis of Vzz holds 1.19 electrons, and the two across it 1.23 each on average. These counts move charge from anions to cations, so they compare only between sites with like neighbours, and to about 0.03 electron. In our tests an imbalance of under 0.2 electron followed the gradient poorly.", "At Zr1, Zr2, Zr3 and Ga, a coarser mesh of k-points may change the gradient by up to a quarter, or by 0.04 × 10²¹ V/m² where it is small."]}, "run_times": {"this_property": ["r²SCAN single point with electric field gradients, 2 runs (17 atoms): 15 s (324 k-points) and 19 s (588 k-points) on 16 vCPUs.", "r²SCAN single point (17 atoms, 324 k-points): 20 s on 16 vCPUs (AMD EPYC).", "Together these used 14 vCPU-minutes."]}}